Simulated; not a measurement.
{"material": "amorphous SiO₂/largely crystalline HfO₂ with an oxide layer of 50% Cs and 50% Te", "family": "dipole layers between amorphous silica and largely crystalline hafnia", "design": {"dopant": "Te", "codopant": "Cs", "share": 50}, "added_cations_1e14_per_cm2": {"Cs": 3.63, "Te": 3.63}, "method": "Learned potentials made this structure. NEP89 quenched the two films, and PET-MAD relaxed them, and then, with every mass set to 25 u, melted the middle of the stack at 5000 K, held it at 3200 K for 4.5 ps, cooled it to 1400 K in 9 ps and then to 100 K, and relaxed it. r²SCAN at 500 eV (PAW, Γ point, dipole correction) then relaxed it for up to 12 steps, towards 0.12 eV/Å. Atoms tagged 0 stayed where the potentials put them, and those tagged 2 moved as one body. The undoped stacks' and crystalline oxides' values were calculated beforehand in the DFT code, with the same PAW files. A threshold shift is the vacuum step of a blank, which is the same stack with a layer of HfO₂, less this stack's.", "check_against_measurements": "This method missed its check: for six elements, differences between mean shifts were 0.32 V off, where 0.25 was allowed and predicting no change gives 0.44. That supports a large change's direction, and not its size. The other quantities are unchecked. No measured shift was compared for Cs. No measured shift was compared for Te.", "limits": "There is no silicon channel, gate metal or fixed charge, and the layer was put at the interface by hand. The potentials have no explicit long-range electrostatics. PET-MAD's energies favour large dipoles more than r²SCAN's do, so it probably exaggerates differences between layers. The slab's free faces can set its gap. The melt's height is fixed by an assumed volume for each oxide, which the added thickness mostly repeats.", "note": "This is one small glass. Its step scatters from glass to glass by 0.6 to 1.2 V, depending on the layer, so only the mean of many is a prediction. A state's shares are as the DFT code divides it among the atoms, and another division would give other shares.", "zero_of_the_shifts": "The blank only adds HfO₂ to HfO₂, which should shift nothing, yet its vacuum step lies 0.26 ± 0.05 V from that of the stack with no layer, for an unknown cause. So the zero of these shifts is unsure by about that much, and those from the blank were mostly more negative than the measured ones.", "threshold_shift_of_all_cells_V": {"mean": -1.445, "standard_error": 0.093, "cells": 127, "mean_from_the_stack_with_no_layer": -1.183}, "r2SCAN": {"vacuum_step_hafnia_less_silica_eV": 2.965, "slab_gap_eV": 0.831, "highest_filled_state_shares": {"O": 0.94, "Si": 0.0, "Hf": 0.06, "Cs": 0.0, "Te": 0.0}, "lowest_empty_state_shares": {"O": 0.71, "Si": 0.26, "Hf": 0.0, "Cs": 0.02, "Te": 0.0}, "threshold_shift_V": -4.871, "largest_force_left_eV_per_angstrom": 0.852, "dopants": {"Cs": {"effective_coordination_number": 4.8, "oxygen_bond_angstrom": 2.929, "share_of_its_oxygens_on_Si": 0.21, "share_of_its_oxygens_on_Hf": 0.58}, "Te": {"effective_coordination_number": 2.93, "oxygen_bond_angstrom": 1.88, "share_of_its_oxygens_on_Si": 0.0, "share_of_its_oxygens_on_Hf": 0.67}}, "Si_O_Si_bridges": 48, "oxygens_on_one_Si": 0, "O_O_bonds": 0}, "structure_from_the_learned_potentials": {"cell_angstrom": [10.5, 10.5, 31.0], "elements": "O O O O O Si O Si O O O O Si O Si O Si O Si O O O O Si O Si Si Si O Si O O O Si O Si Si O Si Si O O Si O O Si O Si O O O O O O O Si Si O O O O Si O O O O O O Si O O Si O Hf O O O O Hf Hf O O Hf O O Hf O O Hf O Hf O O O O O Hf O Hf O O O O O O O Hf O O O Hf Hf Hf O O Hf O Hf Hf O O O Hf Hf Hf O O O O O O Hf Hf Hf O O Hf O O O O O O Hf Cs O O O Te O O Te Cs Te Cs Te Cs O O O O O", "tags": "000101110101011001100000000101101110000000101101110011000101111110111101122221211211221121212222121122221221211221121212221111222112111211111212111111111111111111", "positions_angstrom": [[1.98, 3.914, 8.234], [7.871, 2.614, 8.352], [5.545, 5.747, 6.856], [4.751, 7.794, 10.365], [4.013, 0.08, 6.276], [1.212, 1.526, 12.096], [3.359, 5.38, 10.615], [0.617, 4.636, 12.008], [9.98, 6.447, 5.474], [0.415, 10.138, 19.32], [4.756, 4.007, 8.623], [2.73, 1.336, 12.74], [0.583, 4.335, 8.963], [6.73, 9.479, 10.457], [3.966, 8.614, 11.525], [0.914, 9.46, 9.213], [7.845, 2.907, 6.737], [0.824, 3.067, 12.21], [2.07, 10.47, 9.769], [8.814, 4.104, 6.216], [8.344, 1.584, 5.901], [6.611, 7.559, 8.533], [1.002, 4.284, 5.82], [5.262, 9.753, 6.892], [1.362, 9.98, 6.7], [8.335, 0.04, 6.424], [10.143, 5.045, 6.314], [8.856, 1.107, 12.24], [5.351, 8.254, 6.268], [5.54, 4.402, 12.633], [8.526, 2.509, 12.978], [2.798, 0.661, 8.527], [9.647, 4.99, 12.599], [6.26, 10.211, 11.855], [1.97, 4.099, 17.762], [9.176, 7.733, 6.112], [5.084, 4.227, 7.054], [10.095, 8.07, 7.409], [2.203, 3.553, 6.646], [0.196, 9.522, 7.765], [6.27, 3.27, 6.486], [4.989, 9.603, 8.479], [4.118, 1.99, 12.097], [9.394, 0.018, 7.679], [8.776, 1.314, 10.616], [4.305, 4.126, 10.138], [2.123, 1.965, 6.341], [3.185, 5.963, 12.13], [5.354, 1.039, 11.641], [5.656, 4.324, 11.018], [6.756, 10.362, 6.763], [8.835, 9.25, 5.495], [2.996, 7.565, 12.248], [5.129, 9.21, 12.513], [10.26, 2.956, 9.136], [2.582, 0.539, 6.928], [6.294, 7.138, 6.986], [3.073, 9.75, 10.81], [7.734, 7.048, 6.305], [4.504, 5.594, 13.023], [8.309, 3.847, 10.724], [8.374, 3.999, 12.359], [7.07, 4.653, 13.08], [1.815, 5.392, 12.768], [1.289, 1.108, 10.565], [10.331, 5.324, 7.917], [3.614, 2.777, 10.758], [0.655, 5.055, 10.422], [8.77, 2.659, 9.684], [4.807, 3.034, 13.153], [3.7, 4.014, 6.238], [5.79, 8.612, 9.443], [7.137, 7.551, 20.046], [1.805, 7.353, 23.998], [5.302, 0.67, 25.526], [0.054, 0.984, 23.7], [5.301, 3.477, 25.464], [5.446, 7.026, 18.089], [8.806, 2.103, 23.993], [1.76, 1.029, 20.052], [5.381, 10.168, 21.679], [1.802, 0.67, 25.521], [3.596, 3.873, 21.416], [1.655, 10.159, 21.612], [5.306, 8.73, 25.472], [5.306, 7.354, 24.003], [2.302, 1.305, 17.915], [7.112, 5.063, 19.786], [3.556, 10.019, 25.098], [0.085, 5.206, 19.816], [0.056, 10.021, 25.096], [6.856, 9.018, 16.645], [3.554, 0.985, 23.706], [8.805, 5.918, 25.523], [5.3, 5.917, 25.526], [7.059, 8.762, 23.521], [1.927, 6.42, 20.162], [0.054, 6.237, 23.704], [7.142, 3.615, 21.33], [1.819, 4.878, 21.62], [1.803, 5.917, 25.519], [3.554, 6.237, 23.703], [1.801, 3.477, 25.459], [7.054, 6.238, 23.711], [5.175, 2.344, 21.853], [3.548, 3.507, 23.509], [0.052, 4.766, 25.088], [9.085, 7.027, 18.019], [0.054, 8.757, 23.518], [8.787, 7.596, 21.94], [0.037, 3.715, 21.368], [3.55, 4.767, 25.09], [5.303, 2.103, 23.997], [8.9, 2.453, 21.897], [3.658, 7.744, 19.995], [7.056, 10.02, 25.102], [5.317, 7.595, 21.887], [1.803, 2.102, 23.99], [7.055, 9.001, 21.397], [1.808, 8.728, 25.467], [8.803, 3.479, 25.462], [0.049, 3.508, 23.505], [0.163, 8.452, 18.272], [5.325, 1.094, 20.159], [10.392, 9.148, 21.476], [1.864, 7.604, 21.846], [7.052, 3.511, 23.511], [7.055, 0.988, 23.712], [8.806, 8.729, 25.475], [3.502, 0.034, 19.98], [6.935, 2.228, 19.937], [7.053, 4.768, 25.095], [5.38, 6.376, 20.176], [3.545, 9.076, 21.438], [8.708, 10.102, 21.232], [8.809, 0.671, 25.523], [8.745, 6.291, 20.232], [1.772, 2.318, 21.736], [5.365, 4.855, 21.612], [6.266, 9.816, 19.339], [5.086, 1.386, 17.994], [3.563, 8.761, 23.516], [3.604, 2.605, 19.749], [8.806, 7.356, 24.003], [1.464, 0.171, 15.552], [0.303, 2.59, 19.521], [9.791, 9.005, 16.45], [7.678, 0.024, 12.601], [8.802, 7.354, 16.125], [1.706, 7.355, 18.217], [10.402, 0.698, 12.688], [0.13, 3.691, 17.855], [3.06, 6.21, 16.125], [5.422, 8.903, 17.815], [9.203, 7.474, 10.438], [3.634, 2.61, 17.794], [8.11, 1.074, 17.57], [0.047, 2.402, 16.516], [8.836, 4.894, 21.652], [3.604, 5.263, 19.831], [10.268, 6.445, 15.472], [10.41, 7.685, 20.097]]}, "structure_after_r2SCAN": {"cell_angstrom": [10.5, 10.5, 31.0], "elements": "O O O O O Si O Si O O O O Si O Si O Si O Si O O O O Si O Si Si Si O Si O O O Si O Si Si O Si Si O O Si O O Si O Si O O O O O O O Si Si O O O O Si O O O O O O Si O O Si O Hf O O O O Hf Hf O O Hf O O Hf O O Hf O Hf O O O O O Hf O Hf O O O O O O O Hf O O O Hf Hf Hf O O Hf O Hf Hf O O O Hf Hf Hf O O O O O O Hf Hf Hf O O Hf O O O O O O Hf Cs O O O Te O O Te Cs Te Cs Te Cs O O O O O", "tags": "000101110101011001100000000101101110000000101101110011000101111110111101122221211211221121212222121122221221211221121212221111222112111211111212111111111111111111", "positions_angstrom": [[1.98, 3.914, 8.234], [7.871, 2.614, 8.352], [5.545, 5.747, 6.856], [4.789, 7.802, 10.368], [4.013, 0.08, 6.276], [1.241, 1.54, 12.151], [3.373, 5.385, 10.62], [0.649, 4.64, 11.982], [9.98, 6.447, 5.474], [0.821, 9.443, 18.338], [4.756, 4.007, 8.623], [2.766, 1.348, 12.752], [0.583, 4.335, 8.963], [6.725, 9.551, 10.445], [4.005, 8.631, 11.524], [0.914, 9.46, 9.213], [7.845, 2.907, 6.737], [0.853, 3.077, 12.188], [2.071, 10.471, 9.788], [8.814, 4.104, 6.216], [8.344, 1.584, 5.901], [6.611, 7.559, 8.533], [1.002, 4.284, 5.82], [5.262, 9.753, 6.892], [1.362, 9.98, 6.7], [8.335, 0.04, 6.424], [10.143, 5.045, 6.314], [8.872, 1.15, 12.256], [5.351, 8.254, 6.268], [5.56, 4.468, 12.629], [8.53, 2.554, 12.952], [2.798, 0.661, 8.527], [9.678, 5.043, 12.451], [6.285, 10.244, 11.879], [1.891, 3.364, 16.936], [9.176, 7.733, 6.112], [5.084, 4.227, 7.054], [10.095, 8.07, 7.409], [2.203, 3.553, 6.646], [0.196, 9.522, 7.765], [6.27, 3.27, 6.486], [4.989, 9.603, 8.479], [4.14, 2.026, 12.138], [9.394, 0.018, 7.679], [8.791, 1.328, 10.616], [4.324, 4.137, 10.157], [2.123, 1.965, 6.341], [3.185, 5.996, 12.135], [5.397, 1.081, 11.715], [5.671, 4.364, 11.007], [6.756, 10.362, 6.763], [8.835, 9.25, 5.495], [2.99, 7.604, 12.208], [5.168, 9.219, 12.498], [10.26, 2.956, 9.136], [2.582, 0.539, 6.928], [6.294, 7.138, 6.986], [3.114, 9.756, 10.781], [7.734, 7.048, 6.305], [4.524, 5.668, 12.983], [8.282, 3.851, 10.734], [8.398, 4.063, 12.391], [7.075, 4.724, 13.053], [1.804, 5.449, 12.757], [1.325, 1.103, 10.609], [10.331, 5.324, 7.917], [3.675, 2.762, 10.751], [0.74, 5.047, 10.392], [8.762, 2.686, 9.717], [4.798, 3.117, 13.145], [3.7, 4.014, 6.238], [5.832, 8.622, 9.458], [7.195, 6.906, 19.847], [1.829, 6.693, 23.759], [5.326, 0.01, 25.286], [0.078, 0.323, 23.46], [5.326, 2.817, 25.224], [5.603, 6.556, 17.859], [8.83, 1.443, 23.754], [1.837, 0.332, 19.562], [5.447, 9.532, 21.432], [1.826, 0.01, 25.281], [3.636, 3.192, 21.165], [1.57, 9.472, 21.048], [5.33, 8.07, 25.232], [5.33, 6.694, 23.763], [2.561, 0.722, 17.438], [7.15, 4.441, 19.559], [3.58, 9.358, 24.858], [0.158, 4.563, 19.632], [0.08, 9.36, 24.856], [6.658, 8.595, 16.249], [3.578, 0.324, 23.466], [8.829, 5.257, 25.284], [5.324, 5.256, 25.286], [7.083, 8.102, 23.281], [1.953, 5.71, 19.946], [0.078, 5.576, 23.464], [7.19, 2.982, 21.095], [1.898, 4.23, 21.396], [1.827, 5.256, 25.279], [3.578, 5.577, 23.464], [1.825, 2.817, 25.219], [7.078, 5.578, 23.471], [5.183, 1.706, 21.599], [3.572, 2.846, 23.269], [0.076, 4.106, 24.848], [9.074, 6.138, 17.841], [0.078, 8.097, 23.278], [8.868, 6.929, 21.693], [0.112, 3.006, 21.092], [3.575, 4.107, 24.85], [5.327, 1.442, 23.757], [8.944, 1.79, 21.57], [3.64, 7.075, 19.734], [7.08, 9.36, 24.862], [5.322, 6.984, 21.604], [1.827, 1.442, 23.75], [7.103, 8.349, 21.191], [1.832, 8.068, 25.228], [8.827, 2.818, 25.222], [0.074, 2.848, 23.265], [0.26, 7.612, 17.862], [5.373, 0.461, 19.969], [10.4, 8.398, 21.299], [1.849, 6.964, 21.602], [7.077, 2.851, 23.271], [7.079, 0.328, 23.472], [8.83, 8.069, 25.236], [3.603, -0.635, 19.693], [6.943, 1.631, 19.678], [7.077, 4.107, 24.855], [5.427, 5.75, 19.943], [3.559, 8.404, 21.172], [8.782, 9.418, 20.875], [8.833, 0.011, 25.283], [8.797, 5.619, 20.026], [1.792, 1.642, 21.347], [5.369, 4.238, 21.342], [6.317, 9.191, 19.072], [5.269, 0.772, 17.692], [3.587, 8.1, 23.276], [3.655, 1.906, 19.458], [8.83, 6.696, 23.764], [1.226, -0.436, 15.491], [0.436, 1.935, 19.047], [9.793, 7.739, 15.903], [7.723, 0.023, 12.592], [8.39, 6.361, 16.097], [1.732, 6.452, 17.843], [10.409, 0.713, 12.674], [0.123, 3.013, 17.375], [3.628, 5.352, 16.253], [5.398, 8.435, 17.582], [9.737, 8.018, 13.07], [3.884, 1.997, 17.553], [8.447, 0.201, 17.87], [-0.237, 1.714, 16.102], [8.885, 4.217, 21.417], [3.63, 4.562, 19.481], [9.276, 5.096, 15.141], [10.474, 7.114, 19.747]]}, "run_times": ["melt and quench of 2 cells with the learned potential PET-MAD, 64 runs (162 atoms): 2,031 to 5,428 s each on 4 vCPUs (AMD EPYC, Intel Xeon).", "r²SCAN relaxation, 127 runs (162 atoms): 138 to 1,164 s each on 16 vCPUs (AMD EPYC, Intel Xeon).", "HSE06 single point, 4 runs (162 atoms): 661 to 1,314 s each on 16 vCPUs (AMD EPYC, Intel Xeon)."]}